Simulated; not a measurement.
{"formula": "TiNb3C2P2", "space_group": "P3m1", "property": "relaxed structure and formation energy", "method": {"name": "r²SCAN", "program": "dft", "known_error": "On compounds other than oxides and halides in our tests, it missed measured formation enthalpies by 0.06 eV per atom and volumes by 1.6% on average. Its competing phases and elements may have used any of our builds. Put on one zero, their energies agreed within 0.13 meV per atom in nine of ten, but about one magnetic run in fifty ended in another state."}, "notes": ["A learned potential took the relaxation's first steps, and DFT finished it. No distortion of lower symmetry was looked for, except any that an order of spins or orbitals brings, so the crystal may be unstable against one.", "The hull is built from a list of measured and predicted phases of these elements, in the same method. Most of those were relaxed by a learned potential and then loosely by DFT, which in a few left the potential's cell as it was.", "In our tests the cohesive energies of 22 transition metals missed by 0.4 eV per atom on average, and a compound carries its elements' errors in proportion.", "The states at the Fermi level are averaged over about 0.1 eV.", "A label such as Nb1 counts that element's sites, in the structure's order.", "The formation energy is relative to ω-Ti (lower in r²SCAN than its usual form), bcc Nb, graphite and black P (measured enthalpies usually start from red P or else from white P, which lies higher).", "Our list of phases has no other structure of this formula, so none was compared."], "structure": {"cell": {"a": 3.277, "c": 11.5}, "sites": [["Ti", "1a", 0, 0, 0], ["Nb", "1a", 0, 0, 0.2969], ["Nb", "1b", "1/3", "2/3", 0.4991], ["Nb", "1b", "1/3", "2/3", 0.8007], ["C", "1c", "2/3", "1/3", 0.3984], ["C", "1c", "2/3", "1/3", 0.9055], ["P", "1a", 0, 0, 0.6512], ["P", "1b", "1/3", "2/3", 0.1463]], "relaxed_in": "r²SCAN", "before_relaxation": {"source": "a calculated one from the Open Quantum Materials Database", "space_group": "P3m1", "cell": {"a": 3.28, "c": 11.582}, "sites": [["Ti", "1a", 0, 0, 0], ["Nb", "1a", 0, 0, 0.2961], ["Nb", "1b", "1/3", "2/3", 0.4998], ["Nb", "1b", "1/3", "2/3", 0.8014], ["C", "1c", "2/3", "1/3", 0.3983], ["C", "1c", "2/3", "1/3", 0.906], ["P", "1a", 0, 0, 0.6516], ["P", "1b", "1/3", "2/3", 0.1453]]}}, "values": {"formation_energy_eV_per_atom": -0.975, "energy_above_hull_meV_per_atom": 12, "cohesive_energy_eV_per_atom": 6.72, "band_gap_eV": 0.0, "states_at_fermi_level_per_eV_per_atom": 0.28, "unenhanced_sommerfeld_coefficient_mJ_per_K2_per_mol_of_atoms": 0.66, "density_g_per_cm3": 6.4, "volume_Å3_per_atom": 13.37, "magnetic_order": "none", "dimensions_of_bonding": 3, "is_polar": true, "nearest_neighbours_Å": {"Ti–C": 2.18, "Nb–C": 2.22, "Ti–P": 2.53, "Nb–P": 2.56}, "neighbours": {"Ti": "3 C at 2.18 Å, 3 P at 2.53 Å, 4 Nb (3 at 2.97 and 1 at 3.41 Å) and 6 Ti at 3.28 Å [TiC₃P₃ octahedron, angles 81 to 97°]", "Nb1": "3 C at 2.22 Å, 3 P at 2.56 Å, 9 Nb (3 at 3.00 and 6 at 3.28 Å) and 1 Ti at 3.41 Å [NbC₃P₃ octahedron, angles 79 to 95°]", "Nb2": "3 C at 2.22 Å, 3 P at 2.58 Å and 10 Nb (3 at 3.00, 6 at 3.28 and 1 at 3.47 Å) [NbC₃P₃ octahedron, angles 79 to 95°]", "Nb3": "3 C at 2.24 Å, 3 P at 2.56 Å, 3 Ti at 2.97 Å and 7 Nb (6 at 3.28 and 1 at 3.47 Å) [NbC₃P₃ octahedron, angles 80 to 94°]", "C1": "6 Nb at 2.22 Å", "C2": "3 Ti at 2.18 Å and 3 Nb at 2.24 Å", "P1": "6 Nb (3 at 2.56 and 3 at 2.58 Å)", "P2": "3 Ti at 2.53 Å and 3 Nb at 2.56 Å"}, "lowest_mixture_of_other_formulas": [{"formula": "Nb3CP2", "space_group": "P6_3/mmc", "share_of_atoms": 0.6, "formation_energy_eV_per_atom": -0.986, "structure_is_from": "our own calculations"}, {"formula": "Ti5NbC6", "space_group": "C2/m", "share_of_atoms": 0.3, "formation_energy_eV_per_atom": -0.95, "structure_is_from": "Alexandria"}, {"formula": "NbP", "space_group": "I4_1md", "share_of_atoms": 0.1, "formation_energy_eV_per_atom": -1.107, "structure_is_from": "the Materials Project"}], "energy_above_that_mixture_meV_per_atom": 12}, "notes_on_the_results": {"notes": ["Through its 3 C and 3 P, Ti shares a face with 1 Nb, edges with 6 Ti and 3 Nb, and corners with 9 Nb. Through its 3 C and 3 P, Nb1 shares a face with 1 Ti, edges with 9 Nb, and corners with 6 Ti and 3 Nb (Nb–C–Nb 180°). Through its 3 C and 3 P, Nb2 shares a face with 1 Nb, edges with 9 Nb, and corners with 9 Nb (Nb–C/P–Nb 137 to 180°). Through its 3 C and 3 P, Nb3 shares a face with 1 Nb, edges with 3 Ti and 6 Nb, and corners with 3 Ti and 6 Nb (Nb–P–Nb 137°).", "No lower state came from starting with parallel or opposed spins."]}, "run_times": {"relaxation_and_ground_state": ["The learned potential PET-MAD, first guess at the structure, which DFT may not use (8 atoms): 13 s on 4 vCPUs (AMD EPYC).", "r²SCAN single point, 8 runs (8 atoms): from 8 s (324 k-points, light settings) to 18 s (972 k-points) on 4 vCPUs (AMD EPYC), summing to 94 s.", "r²SCAN single point, 3 runs (16 atoms, spin-polarised, light settings): from 11 s (216 k-points) to 24 s (288 k-points) on 16 vCPUs (AMD EPYC), summing to 49 s.", "r²SCAN relaxation (8 atoms, 450 k-points, 4 steps): 8 s on 16 vCPUs (AMD EPYC).", "r²SCAN single point with band energies (8 atoms, 576 k-points, bands at 230 k-points): 9 s on 16 vCPUs (AMD EPYC).", "Together these used 25 vCPU-minutes."]}}